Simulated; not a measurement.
{"step": "CH3CHI* → CH2CHI* + H*", "face": "Pt(111)", "about": "Part of a network of reactions for the thermal atomic layer deposition of Pt on itself. The slab was cut from the crystal at rev-vdW-DF2's lattice (a = 3.954 Å), and is 6.8 Å thick, with its lowest 50% of atoms held. In rev-vdW-DF2's tests of this slab with Cl, CO and an adatom, a finer k-mesh than the energies' moved an energy of adsorption by up to 0.02 eV (1.5%), a wider cell (where the site was the same) by 0.03 eV (1.7%), and more held layers by 0.04 eV (2.7%), where the percentages are of those energies' mean size.", "method": "Plane-wave PAW DFT in our DFT code. rev-vdW-DF2 made the structures and vibrations, from starts that learned potentials proposed, and r²SCAN+rVV10, optB88-vdW and RPBE are single points on those structures. optB88-vdW is close kin to rev-vdW-DF2, so their agreement shows little, and RPBE has no dispersion, so it binds large fragments too weakly. A star marks what is adsorbed. Each fragment is alone in its cell on a clean face, where a film that grows is crowded and rough. Energies are electronic, with no zero-point energy unless they say so. The slab is Pt76, with its lowest 38 atoms held, in a cell of 1.29 nm² by 25 Å, with a dipole correction. Its k-mesh is 2×2 shifted for structures and 3×3 shifted for energies, which are extrapolated from a Gaussian smearing of 0.2 eV. Each energy had a search for lower electronic states. rev-vdW-DF2's also tested for a magnet, and the other methods have spin only where it found one. Wavenumbers are with the slab held still, so by the reduced mass the stretch of a bond to one of its atoms is too low, by up to about half where that atom is much the lighter. Reactants and products are each at their lowest found, and apart, from runs that aren't among those timed here. Atoms count as bonded within 1.22 times the sum of their covalent radii plus 0.1 Å, and hollows of different stacking aren't told apart.", "search": "The learned potential PET-MAD began 36 scans and 80 guesses with the bonds half made, and refined the lowest. Another learned potential climbed from 32 copies of the lowest tops. DFT tried 2 of the lowest paths, and a lower one may exist. Moves between sites and conformers are taken to be faster than the step. One calculator jumped between all these structures, which is the likely cause of any warning on its trajectory's energy.", "known_errors": ["Against 15 barriers of small molecules on Ru, Rh, Ir and NiAl, derived from measurements (three are those of functionals that match molecular beams, one of them RPBE), the mean absolute error was 0.41 eV (46% of the mean size) in rev-vdW-DF2, 0.50 (55%) in r²SCAN+rVV10, 0.35 (39%) in optB88-vdW and 0.16 (18%) in RPBE. On average rev-vdW-DF2 put the 7 from the gas 0.56 eV (77%) too low, the 5 splittings on the surface 0.29 eV (31%) too low and the 3 recombinations 0.28 eV (22%) too high. In rev-vdW-DF2, 29 differences between them of over 0.2 eV (0.87 on average) were 58% off, and 86% had the right sign. So rev-vdW-DF2 missed our pass mark (0.2 eV and 25%, with differences under 50% off and 85% right in sign). RPBE met it. Trends between faces are barely tested. No measured case had a halogen, a precursor or a large ligand, or was on Mo or a silicide.", "A random 162 steps were searched again on PET-MAD alone, about three times as hard and from another seed. In rev-vdW-DF2 its top was over 0.1 eV lower (about 14% of a typical barrier) in 24, and that much higher in 11. Only 10 of the lower ones were converged saddles that lead to the products, and those were at most 0.5 eV lower.", "As a test of the program alone, VASP made r²SCAN+rVV10 single points on the same structures for 1099 steps of smaller fragments without spin. Its barriers differed from our DFT code's by a mean 0.004 eV (0.6% of their mean size), and by at most 0.03."], "outcome": "The top is a saddle that was converged on DFT's forces, with a negative curvature along its mode. DFT relaxations from its two sides gave the structures before and after it. Those could stop at 0.05 eV/Å, so either may be a shelf and no true minimum.", "top_above_the_reactants_eV": {"rev-vdW-DF2": 0.95, "r²SCAN+rVV10": 0.94, "optB88-vdW": 1.02, "RPBE": 1.07, "range": "0.13 eV, 13% of their mean size (0.08 eV without RPBE)"}, "reaction_energy_eV": {"rev-vdW-DF2": -0.01, "r²SCAN+rVV10": -0.13, "optB88-vdW": 0.1, "RPBE": 0.21, "range": "0.34 eV, 302% of their mean size (0.23 eV without RPBE)", "signs": "differ"}, "rates": {"about": "By transition-state theory, at kT/h over the highest in free energy of the top and the two sides, with no tunnelling, diffusion or count of equivalent paths. Where two fragments meet, a constant is per site, and is to be multiplied by both coverages. The adsorbate's atoms vibrate harmonically on a rigid slab, with imaginary modes and those under 50 cm⁻¹ raised to that, which understates the entropy of what is loosely bound.", "°C": [200, 300, 400], "forward": {"rev-vdW-DF2_zero_point_change_to_the_top_eV": -0.14, "rev-vdW-DF2_prefactor_over_the_top_at_300_°C_per_s": "3.0e+12", "log10_rate_constant_per_s": {"rev-vdW-DF2": [3.8, 5.3, 6.4], "r²SCAN+rVV10": [3.8, 5.4, 6.5], "optB88-vdW": [3.0, 4.7, 5.9], "RPBE": [2.5, 4.3, 5.5], "range": [1.3, 1.1, 1.0], "range_without_RPBE": [0.8, 0.7, 0.6]}}, "backward": {"rev-vdW-DF2_zero_point_change_to_the_top_eV": 0.03, "rev-vdW-DF2_prefactor_over_the_top_at_300_°C_per_s": "1.4e+13", "log10_rate_constant_per_s": {"rev-vdW-DF2": [2.6, 4.5, 5.8], "r²SCAN+rVV10": [1.4, 3.5, 5.0], "optB88-vdW": [3.1, 4.9, 6.1], "RPBE": [3.6, 5.3, 6.5], "range": [2.2, 1.8, 1.5], "range_without_RPBE": [1.7, 1.4, 1.1]}}}, "in_rev-vdW-DF2": {"apart": {"CH3CHI*": "C to 1 Pt; I to 2 Pt", "CH2CHI*": "C to 1 Pt (×2); I to 2 Pt", "H*": "H to 3 Pt"}, "along_the_path": {"before": {"eV_against_the_top_on_the_structures_mesh": -0.91, "parting_C1–H2_Å": 1.1, "bonded": "C to 1 Pt; I to 1 Pt"}, "top": {"eV_against_the_top_on_the_structures_mesh": 0.0, "parting_C1–H2_Å": 1.54, "bonded": "C to 1 Pt (×2); H to 1 Pt; I to 1 Pt"}, "after": {"eV_against_the_top_on_the_structures_mesh": -0.88, "parting_C1–H2_Å": 2.85, "bonded": "C to 1 Pt (×2); H to 3 Pt; I to 1 Pt"}}, "at_the_top": {"bonds_to_the_slab_Å": {"C1–Pt(s)": [2.31], "H2–Pt(s)": [1.61], "C5–Pt(s)": [2.01], "I7–Pt(s)": [2.64]}, "own_bonds_Å": {"C1–H3": 1.1, "C1–H4": 1.09, "C1–C5": 1.5, "C5–H6": 1.1, "C5–I7": 2.31}, "bader_charge_e": 0.3, "bader_charges_e": {"C1": -0.07, "H2": 0.09, "H3": 0.06, "H4": 0.08, "C5": -0.15, "H6": 0.08, "I7": 0.22}, "work_function_eV": {"clean": 5.95, "with_it": 4.95}, "d_band_centre_of_the_bonded_atoms_when_clean_eV": -2.18, "largest_move_of_a_slab_atom_Å": 0.17, "wavenumbers_cm-1": "815i 30 71 112 150 253 279 334 436 573 753 927 988 1047 1119 1184 1378 2043 2937 3010 3050", "structure_Å": "C1 0.00 0.00 2.30; H2 0.38 1.33 1.64; H3 -0.12 0.70 3.15; H4 0.90 -0.61 2.45; C5 -1.27 -0.74 2.03; H6 -2.13 -0.44 2.64; I7 -1.04 -2.96 2.61; Pt(s) 0.53 0.71 0.17; Pt(s) -1.73 -0.90 0.08; Pt(s) -1.39 -3.72 0.10"}}, "run_times": ["a search for a fragment's poses with the learned potential PET-MAD (83 atoms): 371 s on 16 vCPUs (AMD EPYC).", "a search for a step's saddles with the learned potential PET-MAD (83 atoms): 3,446 s on 16 vCPUs (AMD EPYC).", "rev-vdW-DF2 search for a saddle and its ends in our DFT code, with the learned potential PET-MAD choosing the steps, 2 runs (83 atoms): 780 to 845 s each on 16 vCPUs (AMD EPYC, Intel Xeon).", "rev-vdW-DF2 relaxation of a slab in our DFT code (76 atoms): 85 s on 16 vCPUs (Intel Xeon).", "rev-vdW-DF2 single point on a slab in our DFT code, with a search for lower electronic states, 3 runs (76 to 83 atoms): 26 to 482 s each on 16 vCPUs (AMD EPYC).", "r²SCAN+rVV10 single point on a slab in our DFT code, with a search for lower electronic states, 2 runs (76 to 83 atoms): 201 to 290 s each on 16 vCPUs (AMD EPYC, Intel Xeon).", "optB88-vdW single point on a slab in our DFT code, with a search for lower electronic states, 2 runs (76 to 83 atoms): 106 to 112 s each on 16 vCPUs (AMD EPYC).", "RPBE single point on a slab in our DFT code, with a search for lower electronic states, 2 runs (76 to 83 atoms): 88 to 94 s each on 16 vCPUs (Intel Xeon).", "searches for saddles and their ends with a learned potential, and not DFT (83 atoms): 17 s on one shared H100.", "rev-vdW-DF2 force constants of an adsorbate by finite differences in our DFT code, 2 runs (83 atoms): 418 to 482 s each on 16 vCPUs (AMD EPYC)."]}